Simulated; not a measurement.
{"step": "Al(dmap)I2* → Al(dmap)I* + I*", "abbreviations": {"dmap": "1-dimethylamino-2-propoxide, C5H12NO"}, "face": "θ-CuAl₂(101)", "about": "Part of a network of reactions for the thermal atomic layer deposition of CuAl2 on itself. The slab was cut from the crystal at rev-vdW-DF2's lattice (a = 6.044, c = 4.870 Å), and is 6.3 Å thick, with its lowest 42% of atoms held and Al and Cu outermost. In rev-vdW-DF2 its surface energy is 20% above that of the lowest face that was tried, (001), at chemical potentials midway between those of the film's equilibria with its two neighbouring solids. In rev-vdW-DF2's tests of this slab with Cl, CO and an adatom, a finer k-mesh than the energies' moved an energy of adsorption by up to 0.03 eV (2.5%), a wider cell (where the site was the same) by 0.01 eV (1.1%), and more held layers by 0.11 eV (10.4%), where the percentages are of those energies' mean size. By rev-vdW-DF2's static energies this ending would take up more Al even at the film's Al-poor limit, so a lone fragment here binds to a face that would probably be partly covered. The film is taken to be this form of the crystal, though it may grow in another, or be amorphous.", "method": "Plane-wave PAW DFT in our DFT code. rev-vdW-DF2 made the structures and vibrations, from starts that learned potentials proposed, and r²SCAN+rVV10, optB88-vdW and RPBE are single points on those structures. optB88-vdW is close kin to rev-vdW-DF2, so their agreement shows little, and RPBE has no dispersion, so it binds large fragments too weakly. A star marks what is adsorbed. Each fragment is alone in its cell on a clean face, where a film that grows is crowded and rough. Energies are electronic, with no zero-point energy unless they say so. The slab is Al64Cu32, with its lowest 40 atoms held, in a cell of 1.88 nm² by 25 Å, with a dipole correction. Its k-mesh is 2×2 shifted for structures and 2×2 shifted for energies, which are extrapolated from a Gaussian smearing of 0.2 eV. Each energy had a search for lower electronic states. rev-vdW-DF2's also tested for a magnet, and the other methods have spin only where it found one. Wavenumbers are with the slab held still, so by the reduced mass the stretch of a bond to one of its atoms is too low, by up to about half where that atom is much the lighter. Reactants and products are each at their lowest found, and apart, from runs that aren't among those timed here. Free molecules and solids were relaxed in rev-vdW-DF2 too, in cells and meshes of their own, and each method has one cutoff for them and the slab. Atoms count as bonded within 1.22 times the sum of their covalent radii plus 0.1 Å, and hollows of different stacking aren't told apart.", "search": "The learned potential PET-MAD began 18 scans and 40 guesses with the bonds half made, and refined the lowest, which it also tried at 24 other places. Another learned potential climbed from 32 copies of the lowest tops. DFT tried 2 of the lowest paths, and a lower one may exist. Moves between sites and conformers are taken to be faster than the step. One calculator jumped between all these structures, which is the likely cause of any warning on its trajectory's energy.", "known_errors": ["Against 15 barriers of small molecules on Ru, Rh, Ir and NiAl, derived from measurements (three are those of functionals that match molecular beams, one of them RPBE), the mean absolute error was 0.41 eV (46% of the mean size) in rev-vdW-DF2, 0.50 (55%) in r²SCAN+rVV10, 0.35 (39%) in optB88-vdW and 0.16 (18%) in RPBE. On average rev-vdW-DF2 put the 7 from the gas 0.56 eV (77%) too low, the 5 splittings on the surface 0.29 eV (31%) too low and the 3 recombinations 0.28 eV (22%) too high. In rev-vdW-DF2, 29 differences between them of over 0.2 eV (0.87 on average) were 58% off, and 86% had the right sign. So rev-vdW-DF2 missed our pass mark (0.2 eV and 25%, with differences under 50% off and 85% right in sign). RPBE met it. Trends between faces are barely tested. No measured case had a halogen, a precursor or a large ligand, or was on Mo or a silicide.", "In all 26 whole reactions that were checked against tabulated enthalpies (of metal halides, carbonyls and RuO₄), all four methods put the way from the gaseous precursor to the film too far uphill, by a mean 1.6 to 1.9 eV a molecule (47% to 57% of the mean size). Their spread doesn't show this error, and how it's shared among the steps is unknown.", "A random 162 steps were searched again on PET-MAD alone, about three times as hard and from another seed. In rev-vdW-DF2 its top was over 0.1 eV lower (about 14% of a typical barrier) in 24, and that much higher in 11. Only 10 of the lower ones were converged saddles that lead to the products, and those were at most 0.5 eV lower.", "As a test of the program alone, VASP made r²SCAN+rVV10 single points on the same structures for 1099 steps of smaller fragments without spin. Its barriers differed from our DFT code's by a mean 0.004 eV (0.6% of their mean size), and by at most 0.03."], "outcome": "In DFT a rough band between a minimum of the reactants and one of the products showed no saddle above both, so the top is the highest minimum on it.", "reaction_energy_eV": {"rev-vdW-DF2": -0.7, "r²SCAN+rVV10": -0.88, "optB88-vdW": -0.65, "RPBE": -0.85, "range": "0.23 eV, 30% of their mean size (0.23 eV without RPBE)", "signs": "agree"}, "in_rev-vdW-DF2": {"apart": {"Al(dmap)I2*": "Al to 2 Al and 1 Cu; O to 1 Al; N to 1 Al; I to 1 Al", "Al(dmap)I*": "Al to 1 Al and 1 Cu; O to 1 Al", "I*": "I to 1 Al and 1 Cu"}, "along_the_path": {"before": {"eV_against_the_top_on_the_structures_mesh": 0.0, "parting_Al1–I22_Å": 3.4, "bonded": "Al to 1 Al and 1 Cu; O to 1 Al; I to 1 Al"}, "top": {"eV_against_the_top_on_the_structures_mesh": 0.0, "parting_Al1–I22_Å": 3.4, "bonded": "Al to 1 Al and 1 Cu; O to 1 Al; I to 1 Al"}, "after": {"eV_against_the_top_on_the_structures_mesh": -0.1, "parting_Al1–I22_Å": 4.28, "bonded": "Al to 1 Al and 1 Cu; O to 1 Al; I to 1 Al and 1 Cu"}}, "at_the_top": {"bonds_to_the_slab_Å": {"Al1–Cu(s)": [2.42], "Al1–Al(s)": [2.9], "O8–Al(s)": [1.85], "I22–Al(s)": [2.64]}, "own_bonds_Å": {"C2–C6": 1.52, "Al1–O8": 1.9, "C6–O8": 1.45, "C6–C9": 1.53, "Al1–N12": 2.09, "C9–N12": 1.49, "N12–C13": 1.49, "N12–C17": 1.49, "Al1–I21": 2.6}, "bader_charge_e": -0.49, "bader_charges_e": {"Al1": 1.89, "C2": 0.02, "C6": 0.46, "O8": -1.44, "C9": 0.27, "N12": -1.12, "C13": 0.27, "C17": 0.28, "I21": -0.72, "I22": -0.69}, "work_function_eV": {"clean": 4.58, "with_it": 3.83}, "d_band_centre_of_the_bonded_atoms_when_clean_eV": -3.3, "largest_move_of_a_slab_atom_Å": 0.16, "wavenumbers_cm-1": "10 14 24 39 51 56 77 87 104 135 142 147 194 204 234 256 281 286 303 320 371 378 426 479 494 503 607 817 840 909 917 973 997 1033 1071 1082 1114 1167 1170 1218 1267 1300 1332 1357 1365 1388 1412 1424 1427 1428 1440 1441 1448 1455 2907 2934 2935 2937 2941 3000 3004 3010 3021 3025 3036 3062", "structure_Å": "Al1 0.00 0.00 1.95; C2 0.12 -3.83 3.17; H3 -0.31 -4.38 4.01; H4 1.12 -3.46 3.45; H5 0.23 -4.52 2.33; C6 -0.77 -2.67 2.79; H7 -1.75 -3.05 2.42; O8 -0.18 -1.88 1.72; C9 -0.98 -1.71 3.96; H10 -1.76 -2.10 4.64; H11 -0.03 -1.62 4.52; N12 -1.35 -0.34 3.51; C13 -2.74 -0.32 2.98; H14 -2.84 -1.02 2.14; H15 -3.45 -0.60 3.77; H16 -2.97 0.69 2.62; C17 -1.28 0.57 4.69; H18 -1.92 0.18 5.49; H19 -0.24 0.63 5.04; H20 -1.62 1.57 4.39; I21 2.26 0.06 3.23; I22 -0.10 3.35 2.55; Cu(s) -0.71 0.48 -0.31; Al(s) -0.41 -1.99 -0.11; Al(s) -0.77 2.99 0.02"}}, "notes": ["Whatever has over nine atoms other than H is in a wider cell than the rest. Each energy is taken against its own cell's clean slab.", "In RPBE the reactant lies above the free molecule at this structure, so that method's rates here mean little.", "No barrier was sought between the gas and its adsorbed state.", "In rev-vdW-DF2, r²SCAN+rVV10, optB88-vdW, RPBE the top lies below the reactants or the products, so the barrier is at least the rise to the higher of those."], "run_times": ["a search for a fragment's poses with the learned potential PET-MAD (118 atoms): 1,127 s on 16 vCPUs (AMD EPYC).", "a search for a step's saddles with the learned potential PET-MAD (118 atoms): 1,069 s on 16 vCPUs (Intel Xeon).", "rev-vdW-DF2 search for a saddle and its ends in our DFT code, with the learned potential PET-MAD choosing the steps, 2 runs (118 atoms): 1,198 to 1,354 s each on 16 vCPUs (AMD EPYC, Intel Xeon).", "rev-vdW-DF2 relaxation of a slab in our DFT code (96 atoms): 142 s on 16 vCPUs (Intel Xeon).", "rev-vdW-DF2 single point on a slab in our DFT code, with a search for lower electronic states, 3 runs (96 to 118 atoms): 40 to 200 s each on 16 vCPUs (AMD EPYC, Intel Xeon).", "r²SCAN+rVV10 single point on a slab in our DFT code, with a search for lower electronic states, 2 runs (96 to 118 atoms): 130 to 136 s each on 16 vCPUs (AMD EPYC, Intel Xeon).", "optB88-vdW single point on a slab in our DFT code, with a search for lower electronic states, 2 runs (96 to 118 atoms): 31 to 79 s each on 16 vCPUs (AMD EPYC, Intel Xeon).", "RPBE single point on a slab in our DFT code, with a search for lower electronic states, 2 runs (96 to 118 atoms): 27 to 72 s each on 16 vCPUs (AMD EPYC, Intel Xeon).", "searches for saddles and their ends with a learned potential, and not DFT (118 atoms): 24 s on one shared H100.", "rev-vdW-DF2 force constants of an adsorbate by finite differences in our DFT code, 4 runs (118 atoms): 850 to 1,282 s each on 16 vCPUs (AMD EPYC, Intel Xeon)."]}